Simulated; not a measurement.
{"formula": "TiIr5Al4", "space_group": "P4/mmm", "property": "Bader charges", "method": {"name": "r²SCAN, with Bader's analysis of the density", "program": "our DFT code", "known_error": "In our tests on over 100 crystals, our DFT code's and VASP's mean charges of an element differed by 0.01 e in the median, and by about 0.3 e at most, in perchlorates, where our DFT code's match a calculation with all the electrons."}, "notes": ["Sites are numbered by element in the order of the structure's list, and are given only where an element's atoms differ by 0.05 e or more.", "A Bader charge is not an oxidation state: in a salt it's usually smaller, and in an alloy it also counts how the atoms share the space.", "Our own script averages the atoms' charges, and gives any maximum of the density on a bond between two like atoms of a non-metal or metalloid to those atoms.", "Electrons between the atoms, as in an electride, count as an atom's unless the density has a maximum there.", "The values leave out spin–orbit coupling."], "structure": {"cell": {"a": 2.946, "c": 15.819}, "sites": [["Ti", "1a", 0, 0, 0], ["Ir", "1d", 0.5, 0.5, 0.5], ["Ir", "2h", 0.5, 0.5, 0.1123], ["Ir", "2h", 0.5, 0.5, 0.3086], ["Al", "2g", 0, 0, 0.2084], ["Al", "2g", 0, 0, 0.4033]], "relaxed_in": "r²SCAN", "starting_structure": "a calculated one from the Open Quantum Materials Database"}, "values": {"mean_charges_e": {"Ti": 1.57, "Ir": -2.14, "Al": 2.28}, "charges_of_unlike_sites_e": {"Ir1": -2.26, "Ir2": -1.94, "Ir3": -2.28}, "mean_basin_volumes_Å3": {"Ti": 9.1, "Ir": 22.3, "Al": 4.1}}, "ground_state": {"method": "r²SCAN", "program": "our DFT code", "energy_above_hull_meV_per_atom": 15, "magnetic_order": "none"}, "run_times": {"this_property": ["Our DFT code, r²SCAN single point with Bader charges (10 atoms, 676 k-points): 21 s on 4 vCPUs (AMD EPYC)."]}}